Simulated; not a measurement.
{"formula": "Co2Mn3Cr3O16", "space_group": "Cm", "property": "Bader charges", "method": {"name": "r²SCAN+U (U = 2.3 eV on Co, 1.7 eV on Mn and 1 eV on Cr), with Bader's analysis of the density", "program": "our DFT code", "known_error": "In our tests on over 100 crystals, our DFT code's and VASP's mean charges of an element differed by 0.01 e in the median, and by about 0.3 e at most, in perchlorates, where our DFT code's match a calculation with all the electrons."}, "notes": ["Sites are numbered by element in the order of the structure's list, and are given only where an element's atoms differ by 0.05 e or more.", "A Bader charge is not an oxidation state: in a salt it's usually smaller, and in an alloy it also counts how the atoms share the space.", "Our own script averages the atoms' charges, and gives any maximum of the density on a bond between two like atoms of a non-metal or metalloid to those atoms.", "Electrons between the atoms, as in an electride, count as an atom's unless the density has a maximum there.", "The remaining notes are on the crystal's structure and ground state.", "r²SCAN+U can choose the wrong magnetic order, or give one to a crystal that really has none."], "caution": "The crystal's structure or ground state is in some doubt; see the notes after the results.", "structure": {"cell": {"a": 9.849, "b": 5.683, "c": 8.542, "beta": 90.41}, "sites": [["Co", "2a", 0, 0, 0], ["Co", "2a", 0.3355, 0, 0.5025], ["Mn", "2a", 0.4959, 0, 0.2332], ["Mn", "4b", 0.0791, 0.2459, 0.7286], ["Cr", "2a", 0.8283, 0, 0.7188], ["Cr", "4b", 0.2458, 0.2536, 0.2204], ["O", "2a", 0.0011, 0, 0.612], ["O", "2a", 0.1445, 0, 0.8581], ["O", "2a", 0.1953, 0, 0.3593], ["O", "2a", 0.3332, 0, 0.1146], ["O", "2a", 0.4933, 0, 0.6185], ["O", "2a", 0.6622, 0, 0.8354], ["O", "2a", 0.6643, 0, 0.3389], ["O", "2a", 0.8393, 0, 0.1265], ["O", "4b", 0.0839, 0.2446, 0.1227], ["O", "4b", 0.2525, 0.2474, 0.6196], ["O", "4b", 0.405, 0.2167, 0.3615], ["O", "4b", 0.4266, 0.2867, 0.8576]], "relaxed_in": "r²SCAN+U (U = 2.3 eV on Co, 1.7 eV on Mn and 1 eV on Cr)", "starting_structure": "a calculated one from the Materials Project"}, "values": {"mean_charges_e": {"Co": 1.63, "Mn": 1.99, "Cr": 2.07, "O": -0.97}, "charges_of_unlike_sites_e": {"Co1": 1.56, "Co2": 1.7, "O1": -1.0, "O2": -0.92, "O3": -0.92, "O4": -0.99, "O5": -0.99, "O6": -1.03, "O7": -1.01, "O8": -0.99, "O9": -0.98, "O10": -0.99, "O11": -0.91, "O12": -0.93}, "mean_basin_volumes_Å3": {"Co": 7.0, "Mn": 6.7, "Cr": 6.8, "O": 11.5}}, "ground_state": {"method": "r²SCAN+U", "program": "our DFT code", "energy_above_hull_meV_per_atom": 145, "magnetic_order": "ferrimagnetic", "kind_of_order_is_decided_in_this_method": false}, "notes_on_the_results": {"notes": ["The remaining notes are on the crystal's structure and ground state.", "The magnetic order is undecided, since the lowest states are too close to rank with confidence.", "The crystal comes out as a metal with its U, which suits insulators: a U favours moments, and an order of charges or orbitals that would open a gap can be missed."]}, "run_times": {"this_property": ["Our DFT code, r²SCAN+U single point with Bader charges (24 atoms, 360 k-points, spin-polarised): 4.1 min on 16 vCPUs (AMD EPYC)."]}}